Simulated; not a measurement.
{"formula": "Rb2CuInCl6", "space_group": "Fm-3m", "property": "band gap", "method": {"name": "HSE06, without phonons or spin–orbit coupling, but for the values that name the coupling", "program": "dft", "known_error": "In our tests on 80 compounds of Cu or Ag, HSE06 missed the measured gap by 0.35 eV on average, and was usually too narrow."}, "notes": ["The change that spin–orbit coupling makes to the gap is from HSE06 made self-consistent with it.", "The remaining notes are on the crystal's structure and ground state.", "r²SCAN binds monovalent Cu in halides too weakly against divalent Cu and the metal, by 0.3 to 0.5 eV for each Cu atom in our tests against measurement. So it makes the real CuCl, CuBr and CuI unstable, and halides with less Cu too stable."], "values": {"band_gap_eV": 1.25, "gap_type": "direct", "valence_top_at": "Γ", "conduction_bottom_at": "Γ", "least_direct_gap_eV": 1.25, "band_gap_with_spin_orbit_eV": 1.24, "least_direct_gap_with_spin_orbit_eV": 1.24}, "structure": {"cell": {"a": 10.024}, "sites": [["Rb", "8c", 0.25, 0.25, 0.25], ["Cu", "4a", 0, 0, 0], ["In", "4b", 0.5, 0.5, 0.5], ["Cl", "24e", 0.2471, 0, 0]], "relaxed_in": "r²SCAN+rVV10", "starting_structure": "a calculated one from the Open Quantum Materials Database"}, "ground_state": {"method": "r²SCAN+rVV10", "program": "dft", "energy_above_hull_meV_per_atom": 13, "band_gap_eV": 0.1, "magnetic_order": "none"}, "run_times": {"this_property": ["HSE06 single point (10 atoms, 4×4×4 k-mesh): 19 s on 16 vCPUs (Intel Xeon).", "r²SCAN+SOC single point with band energies (10 atoms, 4×4×4 k-mesh, with a search for the band edges over many further k-points): 9 s on 16 vCPUs (Intel Xeon).", "HSE06+SOC single point (10 atoms, 4×4×4 k-mesh): 2.7 min on 16 vCPUs (Intel Xeon).", "r²SCAN single point, 2 runs (10 atoms): 10 s (4×4×4 k-mesh) and 12 s (6×6×6 k-mesh) on 4 vCPUs (Intel Xeon).", "r²SCAN single point with band energies, 2 runs (10 atoms, 5×5×5 k-mesh): 8 s (bands at 2 k-points) and 20 s (bands at 32 k-points) on 4 vCPUs (Intel Xeon).", "Together these used 54 vCPU-minutes."]}}